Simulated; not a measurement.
{"material": "amorphous Hf₅₃Ti₄₇ oxide", "family": "amorphous high-κ oxides", "design": {"base": "Hf", "second": "Ti", "second_percent": 47, "third": null, "third_percent": 0, "fourth": null, "fourth_percent": 0, "nitrogen": 0}, "nominal_atomic_percent": {"Hf": 17.67, "O": 66.67, "Ti": 15.67}, "method": "One cell of this glass, which learned potentials quenched from the melt and DFT then relaxed. One cell's values scatter about the glass's. Springs kept the hot anions from pairing. So fast a quench leaves more disorder than a real glass has, and the composition may really crystallise or unmix. VASP then calculated the cells in r²SCAN+rVV10 at one k-point, without spin. A cell counts as relaxed if no force is over 0.15 eV/Å. A learned potential proposes how the ions follow a strain or a field, and directions in which it slides are pinned. That can leave one cell's modulus a fifth too high. The moduli are Voigt's averages, an upper bound. Neighbours are counted within 1.32 times the cation's usual distance to its three nearest anions, and their means are over the cations. The mean bond length averages each kind of bond's median. The formation energy is from the elements' crystals and molecules, whose runs had their own cutoff and k-meshes, with no correction. The electrons' responses are plain r²SCAN's. The spectrum is of independent electrons on a finer mesh, with the empty bands raised by HSE06's shift. Tauc's line is fitted where α is 30,000 to 200,000 per cm, and no gap is given where it ends well below the cells' lowest transitions. The index is at 633 nm, from ε∞ in a finite field, with that spectrum's dispersion.", "check_against_measurements": {"summary": "Against measurements on dense films and bulk glasses of oxides and oxynitrides, this method's mean error, and its root-mean-square error in a change, were: density 1% low and 5% (45 cases); Young's modulus 18% low and 21% (29 cases); index 1% high and 3% (34 cases); dielectric constant κ 3% low and 37% (76 cases); Tauc gap 13% low and 23% (31 cases, and 1 with no value). Over amorphous materials of all sorts, they were 1% high and 2% for 50 bond lengths, and 1% high and 13% for 53 coordination numbers. No formation energy or thermal conductivity was compared.", "properties": {"density": {"bar": "met", "least_change_taken_as_resolved": "12%"}, "Young's modulus": {"bar": "missed, with an error in a change of 21% (23% among films), against a bar of 11% and 64% for predicting no change", "least_change_taken_as_resolved": "26%"}, "refractive index": {"bar": "missed, with an error in a change of 4.1% among films, against a bar of 3.5% and 19% for predicting no change", "least_change_taken_as_resolved": "7%"}, "dielectric constant κ": {"bar": "missed, with an error in a change of 37% (45% among films), against a bar of 15% and 90% for predicting no change", "least_change_taken_as_resolved": "57%"}, "Tauc gap": {"bar": "missed, with an error in a change of 23%, against a bar of 9% and 39% for predicting no change", "least_change_taken_as_resolved": "26%"}, "mean bond length": {"bar": "missed, with an error in a change of 2.7% among films, against a bar of 2% and 22% for predicting no change", "least_change_taken_as_resolved": "4%"}, "mean coordination number": {"bar": "missed, with an error in a change of 13% (15% among films), against a bar of 10% and 69% for predicting no change", "least_change_taken_as_resolved": "17%"}}}, "atoms_in_the_cell": {"Hf": 18, "O": 68, "Ti": 16}, "density_g_per_cm3": 7.096, "youngs_modulus_gpa": 112.531, "mean_coordination": 6.206, "mean_bond_length_angstrom": 2.04, "formation_energy_ev_per_atom": -3.51, "bulk_modulus_gpa": 120.363, "shear_modulus_gpa": 41.859, "failures": [], "structure_from_the_learned_potential": {"cubic_cell_side_angstrom": 10.619, "positions_angstrom": {"Hf": [[7.854, 2.232, 7.503], [1.76, 1.281, 9.189], [6.139, 6.388, 2.758], [7.23, 7.504, 10.084], [3.325, 4.272, 4.812], [1.049, 2.194, 6.34], [1.385, 8.952, 4.019], [4.497, 0.792, 0.154], [0.577, 8.34, 10.241], [3.443, 1.294, 3.509], [9.676, 0.624, 4.178], [7.008, 3.799, 10.295], [7.742, 7.595, 5.944], [8.663, 10.494, 10.038], [5.662, 4.896, 7.44], [6.217, 9.694, 7.923], [4.269, 7.689, 5.763], [8.164, 8.91, 2.445]], "O": [[7.935, 3.054, 1.423], [4.202, 3.494, 6.695], [6.859, 3.744, 6.12], [0.486, 6.763, 1.135], [8.041, 0.289, 1.353], [4.094, 6.598, 1.672], [4.101, 9.358, 0.483], [9.33, 3.632, 7.483], [8.502, 1.061, 5.867], [0.061, 1.318, 10.568], [10.078, 9.438, 8.899], [6.86, 9.595, 9.921], [8.35, 2.011, 9.678], [6.206, 3.11, 8.515], [2.434, 7.412, 9.856], [9.593, 6.713, 9.627], [1.921, 2.432, 2.467], [2.549, 1.047, 0.55], [3.715, 2.222, 9.372], [5.122, 0.741, 2.155], [9.004, 6.067, 6.484], [10.166, 4.902, 3.979], [7.909, 6.09, 1.025], [2.567, 2.287, 5.015], [9.2, 4.28, 10.033], [2.709, 8.792, 5.454], [0.574, 7.245, 4.903], [7.643, 7.435, 3.853], [1.131, 0.335, 3.463], [7.243, 4.781, 3.273], [1.627, 3.274, 8.211], [7.409, 8.018, 8.066], [9.221, 8.903, 6.169], [0.803, 9.65, 1.065], [5.199, 7.3, 9.851], [3.194, 9.916, 3.027], [0.352, 0.117, 5.733], [3.316, 5.945, 6.209], [1.432, 4.329, 5.916], [6.045, 1.066, 6.958], [6.035, 6.522, 6.347], [10.488, 2.484, 4.691], [2.728, 1.133, 7.29], [9.914, 9.292, 3.402], [4.705, 0.034, 8.9], [2.289, 7.742, 2.671], [2.582, 5.018, 0.422], [8.109, 0.163, 8.055], [7.614, 10.387, 3.713], [6.962, 2.085, 3.837], [5.552, 4.852, 0.538], [10.52, 4.141, 1.432], [4.793, 0.505, 4.811], [4.957, 7.927, 3.779], [7.197, 5.451, 8.853], [6.394, 9.242, 5.891], [8.954, 8.647, 0.521], [0.116, 1.22, 7.926], [4.446, 8.507, 7.652], [3.931, 5.192, 8.643], [2.042, 9.819, 9.217], [10.038, 1.808, 2.336], [4.566, 3.024, 3.684], [4.995, 5.341, 4.223], [0.608, 5.755, 7.834], [6.01, 2.092, 0.368], [2.056, 4.856, 3.288], [6.43, 8.086, 1.566]], "Ti": [[2.156, 6.002, 1.849], [4.181, 5.802, 10.441], [0.466, 3.433, 3.136], [2.221, 4.895, 7.667], [0.036, 5.712, 5.462], [4.345, 1.846, 7.697], [9.627, 5.725, 0.62], [1.024, 0.764, 1.631], [4.034, 8.532, 2.247], [6.287, 3.783, 4.324], [9.384, 5.301, 8.188], [6.832, 1.5, 2.033], [3.583, 8.738, 9.359], [9.777, 10.256, 7.153], [6.485, 0.413, 5.102], [9.536, 2.713, 0.588]]}}, "structure_relaxed_by_dft": {"cubic_cell_side_angstrom": 10.584, "positions_angstrom": {"Hf": [[7.842, 2.231, 7.475], [1.742, 1.246, 9.157], [6.129, 6.355, 2.713], [7.213, 7.485, 10.038], [3.324, 4.266, 4.811], [1.034, 2.197, 6.323], [1.38, 8.941, 4.014], [4.484, 0.786, 0.147], [0.576, 8.295, 10.208], [3.443, 1.301, 3.5], [9.628, 0.627, 4.161], [6.99, 3.791, 10.267], [7.717, 7.57, 5.906], [8.649, 10.463, 10.0], [5.646, 4.883, 7.427], [6.206, 9.674, 7.894], [4.274, 7.682, 5.736], [8.145, 8.884, 2.43]], "O": [[7.916, 3.038, 1.425], [4.195, 3.474, 6.667], [6.843, 3.731, 6.108], [0.481, 6.738, 1.144], [8.021, 0.279, 1.346], [4.08, 6.585, 1.665], [4.081, 9.328, 0.476], [9.312, 3.632, 7.451], [8.444, 1.08, 5.831], [0.038, 1.259, 10.538], [10.051, 9.39, 8.863], [6.829, 9.574, 9.889], [8.321, 2.016, 9.647], [6.19, 3.107, 8.491], [2.431, 7.364, 9.831], [9.551, 6.692, 9.616], [1.917, 2.413, 2.444], [2.529, 1.014, 0.534], [3.694, 2.206, 9.344], [5.098, 0.735, 2.145], [8.989, 6.064, 6.464], [10.14, 4.91, 3.923], [7.867, 6.058, 1.018], [2.539, 2.306, 4.985], [9.165, 4.266, 10.002], [2.705, 8.779, 5.449], [0.582, 7.225, 4.903], [7.615, 7.395, 3.826], [1.09, 0.346, 3.469], [7.243, 4.753, 3.247], [1.62, 3.26, 8.19], [7.394, 7.996, 8.026], [9.171, 8.911, 6.098], [0.822, 9.581, 1.08], [5.18, 7.266, 9.804], [3.147, 9.902, 2.996], [0.348, 0.142, 5.722], [3.322, 5.931, 6.19], [1.425, 4.332, 5.913], [6.037, 1.064, 6.937], [6.02, 6.498, 6.321], [10.434, 2.487, 4.675], [2.707, 1.124, 7.254], [9.88, 9.25, 3.393], [4.681, 0.035, 8.858], [2.29, 7.708, 2.687], [2.572, 4.99, 0.438], [8.094, 0.162, 8.03], [7.585, 10.354, 3.695], [6.926, 2.072, 3.821], [5.54, 4.842, 0.571], [10.5, 4.108, 1.4], [4.763, 0.525, 4.826], [4.947, 7.921, 3.752], [7.185, 5.441, 8.825], [6.355, 9.202, 5.856], [8.933, 8.617, 0.501], [0.083, 1.226, 7.912], [4.444, 8.475, 7.623], [3.918, 5.159, 8.623], [2.029, 9.761, 9.175], [10.0, 1.793, 2.327], [4.558, 3.027, 3.664], [4.99, 5.338, 4.185], [0.598, 5.747, 7.854], [5.992, 2.091, 0.365], [2.053, 4.827, 3.287], [6.413, 8.069, 1.543]], "Ti": [[2.14, 5.984, 1.868], [4.162, 5.775, 10.427], [0.464, 3.415, 3.126], [2.209, 4.886, 7.665], [0.03, 5.69, 5.435], [4.326, 1.827, 7.672], [9.596, 5.695, 0.646], [1.028, 0.736, 1.634], [4.026, 8.508, 2.237], [6.276, 3.784, 4.31], [9.346, 5.294, 8.178], [6.812, 1.493, 2.028], [3.586, 8.683, 9.322], [9.758, 10.212, 7.136], [6.468, 0.422, 5.087], [9.5, 2.683, 0.58]]}}, "run_times": ["melt and quench on the learned potential PET-MAD-S 1.6 (with VASP's single points, to correct its pressure), 6 runs (102 atoms): 4,147 to 9,828 s each on 4 vCPUs (AMD EPYC, Intel Xeon).", "r²SCAN+rVV10 relaxation in VASP, 6 runs (102 atoms): 677 to 3,079 s each on 16 vCPUs (AMD EPYC, Intel Xeon).", "r²SCAN response to a field in VASP, 4 runs (102 atoms): 1,319 to 2,819 s each on 16 vCPUs (AMD EPYC).", "r²SCAN+rVV10 force constants in VASP, 4 runs (102 atoms): 748 to 1,099 s each on 16 vCPUs (AMD EPYC).", "r²SCAN+rVV10 elastic constants in VASP, 6 runs (102 atoms): 1,094 to 4,667 s each on 16 vCPUs (AMD EPYC, Intel Xeon).", "HSE06 levels in VASP, 4 runs (102 atoms): 202 to 392 s each on 16 vCPUs (AMD EPYC, Intel Xeon).", "r²SCAN optical spectrum in VASP, 4 runs (102 atoms): 551 to 1,059 s each on 16 vCPUs (AMD EPYC, Intel Xeon)."]}